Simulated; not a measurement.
{"property": "core-level binding energies and their shifts (XPS)", "surface": "Ru(0001), with a quarter layer of O in hcp hollows (2×2)", "species": "Mo(NtBu)2(NMe2)2 (bis(tert-butylimido)bis(dimethylamido)molybdenum), adsorbed whole. Its Mo is bonded to 1 O and 1 Ru of the surface; 2 of its N are each bonded to 1 Ru of the surface; 1 of its N is bonded to 2 Ru of the surface; 1 of its C is bonded to 1 Ru of the surface.", "structure_from": "r²SCAN+rVV10 in our DFT code relaxed it, after a search with a learned potential. It's the lowest structure found in which the adsorbate stays whole, and its reactions, which may lead lower, weren't searched for. In that functional it lies at -3.35 eV from the clean slab and the free adsorbate.", "series": ["Core levels after adsorption of compounds of Mo on Ru(0001), with a quarter layer of O in hcp hollows (2×2), changing the ligands", "Core levels after adsorption of Mo(NtBu)2(NMe2)2 on metals with adsorbed O, changing the metal, with its usual cover of O", "Core levels after adsorption of Mo(NtBu)2(NMe2)2 on the metals, nitrides and oxides that meet in selective deposition, changing the surface", "Core levels after adsorption of Mo(NtBu)2(NMe2)2 on Ru(0001), changing how the surface is ended"], "slab": "The slab was cut from the bulk crystal, with 4 atomic layers. The lowest 2 are held at the bulk's places. Its pattern was then repeated in a wider cell. Here its cell has 112 Ru, 7 O, Mo, 12 C, 4 N and 30 H in all, on 1.76 nm², which makes 0.57 of the added species per nm².", "definition": "A binding energy is the energy that takes one electron out of that atom's core shell, with the other electrons relaxed and the nuclei held, as in the main line of an X-ray photoelectron spectrum (XPS). It counts from the Fermi level. For a shift from a gas, the clean face's work function is added. A shift is this line less the other, so that a positive one is a higher binding energy. Its initial-state part is the change in the depth of the shell's Kohn–Sham level without a hole, and its final-state part is the rest, which is negative where the hole is better screened. Satellites, multiplets and vibrations are left out.", "method": "Plane-wave PAW DFT in VASP 6.6.1, in r²SCAN, RPBE and PBEsol, all on that one structure, with a cutoff of 450 eV, real-space projectors, Gaussian smearing of 0.15 eV, a shifted 3×3 mesh, and the Coulomb kernel cut off across the vacuum. The PAW files are Ru, O, Mo_sv, C, N_GW and H. Each energy is the difference of two self-consistent total energies, with and without the hole (ΔSCF). The hole is spherical and has no spin, and the rest of the core is frozen. The runs have no spin. The electron goes to the Fermi level. Our own classical correction, for a charge and its mirror image with the calculated dipole, takes out the repulsion of the hole's periodic images. Charges are Bader's, from critic2, and count the hole's own. They're only a rough guide to a shift, since a hole makes its atom's basin swell, and the border between two atoms of one element moves easily. So a species' gain of Bader electrons overstates what the hole draws from the slab, most of all where its atom is bonded to the surface. A bond here is a distance within about 0.4 Å of the sum of two covalent radii.", "scale": "The calculation gives only differences, so each functional is made to match one measured line of each element, which no shift depends on: Mo 3d5/2 at 227.9 eV from the Fermi level in molybdenum (as given by the X-Ray Data Booklet); N 1s at 405.52 eV in NH3 gas (as given by Jana and Herbert, 2023); C 1s at 290.84 eV in CH4 gas (as given by Wang and Chong, 2025); Ru 3d5/2 at 280 eV from the Fermi level in ruthenium (as given by the X-Ray Data Booklet); O 1s at 539.9 eV in H2O gas (as given by Ozaki et al., 2016).", "known_errors": "Our lab check was on faces of metals, clean and with atoms or small molecules. r²SCAN missed 19 measured shifts of the substrate's own top atoms by 0.07 eV on average, or 20% of their mean size (RPBE by 0.06 eV and PBEsol by 0.06 eV), and by 0.1 at most, and had the right sign in 15 of the 15 of 0.2 eV or more. It missed 34 binding energies by 0.20 eV on average, or 0.05% (RPBE by 0.26 eV and PBEsol by 0.27 eV), and by 0.7 at most. In a change of those from one species or surface to another it missed by 0.29 eV, or 23% of the changes' mean size. That met our own marks. It had no case like this one, with such a species on this sort of substrate, so these values' errors may be larger. A transition metal's own line in a compound is less sure: r²SCAN missed 6 measured shifts of Ti, Cr, Fe and Co between gases by 0.45 eV on average, or 18% (HSE06 by 0.30 eV). The scale of Mo is set in a metallic crystal, and carries over to other materials less well. On such scales r²SCAN's binding energies of gases were off from measurements by -0.1 to +0.1 eV for Sn, -1.2 to -0.3 eV for Ti, -1.1 to -0.3 eV for Cr, +0.3 to +0.4 eV for Fe and +0.2 to +0.9 eV for Co (at most 0.3%), and no other element was tested. A distance between such a line and another element's has that error too, and shifts between like compounds should be surer. On the molecules by which we chose the PAW files, r²SCAN's shifts differed on average from those of all-electron PySCF, whose whole core relaxes, by 0.17 eV for Mo (3%; 4 molecules; 0.04 eV in the final-state part alone), 0.04 eV for N (1%; 8 molecules; 0.02 eV in the final-state part alone), 0.05 eV for C (1%; 10 molecules; 0.03 eV in the final-state part alone), 0.34 eV for Ru (5%; 3 molecules; 0.07 eV in the final-state part alone) and 0.03 eV for O (2%; 8 molecules; 0.05 eV in the final-state part alone). In tests on Al, Cu or Ru, a line moved by 0.02 eV on average and 0.07 at most with the holes twice as far apart, at the same coverage (6 holes, in PBEsol); by 0.01 eV on average and 0.02 at most with a finer k-mesh (6 holes, in PBEsol); by 0.04 eV on average and 0.14 at most with a cutoff of 600 eV and exact projectors (6 holes, in r²SCAN). At the top of a tall species the holes' distance moved one by 0.11 eV. No thicker slab of a metal was tested. No shift of a surface species from a free molecule was checked against measurements, and such a one also has the error of the face's vacuum level. The lines are for this coverage, and include the field of the species in the other cells. In three PBEsol tests outside metals, a quarter of the coverage moved a line by 0.14 to 0.37 eV, or 14 to 27% of the species' change to the vacuum level. A line also depends on its structure: bonds 0.02 Å shorter moved one molecule's Hf 4f by 0.22 eV.", "not_calculated": "The lines of 1 further sort of atom in or beside the species.", "substrate": {"about": "Its own lines are of a hole in a supercell of 96 atoms of the bulk crystal, at the slab's calculated lattice. The scales' crystals have lattices of their own, so even a pure metal's line can differ a little from the one that sets its scale.", "binding_energy_eV": {"Ru 3d5/2": {"r²SCAN": 279.99, "RPBE": 280.0, "PBEsol": 279.99}}, "clean_face's_work_function_eV": {"r²SCAN": 5.21, "RPBE": 5.02, "PBEsol": 5.3}, "work_function_with_the_species_in_r²SCAN_eV": 3.75}, "lines": [{"line": "Mo 3d5/2", "atom": "Mo1", "which_is": "Mo in Mo(NtBu)2(NMe2)2, bonded to 4 N, and to O and Ru of the surface", "atoms_like_it_with_itself": 1, "bond_lengths_ang": {"N": [1.75, 1.98, 2.27, 2.27], "surface O": [2.04], "surface Ru": [2.64]}, "height_over_the_clean_face's_outermost_heavy_atom_ang": 1.3, "binding_energy_eV": {"r²SCAN": 229.37, "RPBE": 229.23, "PBEsol": 229.2}, "shifts": [{"from": "free Mo(NtBu)2(NMe2)2's Mo bonded to 4 N", "eV": {"r²SCAN": -0.59, "RPBE": -0.62, "PBEsol": -0.33}, "initial-state_part_in_r²SCAN_eV": 2.4, "final-state_part_in_r²SCAN_eV": -2.99}], "in_r²SCAN": {"bader_charge_without_and_with_the_hole_e": [2.13, 1.67], "species'_gain_of_bader_electrons_with_the_hole": 1.11, "correction_for_the_hole's_images_already_included_eV": 0.0}}, {"line": "N 1s", "atom": "N2", "which_is": "N in Mo(NtBu)2(NMe2)2, bonded to C and Mo, and to 2 Ru of the surface", "atoms_like_it_with_itself": 1, "bond_lengths_ang": {"C": [1.52], "Mo": [1.98], "surface Ru": [2.24, 2.25]}, "height_over_the_clean_face's_outermost_heavy_atom_ang": 0.9, "binding_energy_eV": {"r²SCAN": 397.43, "RPBE": 397.51, "PBEsol": 397.74}, "shifts": [{"from": "free Mo(NtBu)2(NMe2)2's N bonded to C and Mo", "eV": {"r²SCAN": 0.56, "RPBE": 0.54, "PBEsol": 0.76}, "initial-state_part_in_r²SCAN_eV": 2.95, "final-state_part_in_r²SCAN_eV": -2.39}], "in_r²SCAN": {"bader_charge_without_and_with_the_hole_e": [-1.07, -1.1], "species'_gain_of_bader_electrons_with_the_hole": 0.9, "correction_for_the_hole's_images_already_included_eV": 0.0}}, {"line": "C 1s", "atom": "C3", "which_is": "C in Mo(NtBu)2(NMe2)2, bonded to 3 H and C, and to Ru of the surface", "atoms_like_it_with_itself": 1, "bond_lengths_ang": {"H": [1.09, 1.11, 1.11], "C": [1.52], "surface Ru": [2.49]}, "height_over_the_clean_face's_outermost_heavy_atom_ang": 1.3, "binding_energy_eV": {"r²SCAN": 284.26, "RPBE": 284.28, "PBEsol": 284.26}, "shifts": [{"from": "free Mo(NtBu)2(NMe2)2's C bonded to 3 H and C", "eV": {"r²SCAN": -0.42, "RPBE": -0.55, "PBEsol": -0.36}, "initial-state_part_in_r²SCAN_eV": 1.94, "final-state_part_in_r²SCAN_eV": -2.36}], "in_r²SCAN": {"bader_charge_without_and_with_the_hole_e": [-0.12, -1.16], "species'_gain_of_bader_electrons_with_the_hole": 0.53, "correction_for_the_hole's_images_already_included_eV": -0.01}}, {"line": "N 1s", "atom": "N4", "which_is": "N in Mo(NtBu)2(NMe2)2, bonded to 2 C and Mo, and to Ru of the surface", "atoms_like_it_with_itself": 2, "bond_lengths_ang": {"C": [1.47, 1.48], "Mo": [2.27], "surface Ru": [2.23]}, "height_over_the_clean_face's_outermost_heavy_atom_ang": 1.1, "binding_energy_eV": {"r²SCAN": 397.96, "RPBE": 398.03, "PBEsol": 398.22}, "shifts": [{"from": "free Mo(NtBu)2(NMe2)2's N bonded to 2 C and Mo", "eV": {"r²SCAN": 0.1, "RPBE": 0.06, "PBEsol": 0.28}, "initial-state_part_in_r²SCAN_eV": 2.36, "final-state_part_in_r²SCAN_eV": -2.26}], "in_r²SCAN": {"bader_charge_without_and_with_the_hole_e": [-1.14, -1.15], "species'_gain_of_bader_electrons_with_the_hole": 0.71, "correction_for_the_hole's_images_already_included_eV": 0.0}}, {"line": "N 1s", "atom": "N5", "which_is": "N in Mo(NtBu)2(NMe2)2, bonded to C and Mo", "atoms_like_it_with_itself": 1, "bond_lengths_ang": {"C": [1.45], "Mo": [1.75]}, "height_over_the_clean_face's_outermost_heavy_atom_ang": 3.0, "binding_energy_eV": {"r²SCAN": 397.13, "RPBE": 397.14, "PBEsol": 397.37}, "shifts": [{"from": "free Mo(NtBu)2(NMe2)2's N bonded to C and Mo", "eV": {"r²SCAN": 0.27, "RPBE": 0.18, "PBEsol": 0.39}, "initial-state_part_in_r²SCAN_eV": 2.48, "final-state_part_in_r²SCAN_eV": -2.21}], "in_r²SCAN": {"bader_charge_without_and_with_the_hole_e": [-1.06, -1.08], "species'_gain_of_bader_electrons_with_the_hole": 0.9, "correction_for_the_hole's_images_already_included_eV": -0.01}}, {"line": "C 1s", "atom": "C6", "which_is": "C in Mo(NtBu)2(NMe2)2, bonded to 3 H and N", "atoms_like_it_with_itself": 4, "bond_lengths_ang": {"H": [1.08, 1.1, 1.1], "N": [1.47]}, "height_over_the_clean_face's_outermost_heavy_atom_ang": 1.8, "binding_energy_eV": {"r²SCAN": 284.73, "RPBE": 284.75, "PBEsol": 284.71}, "shifts": [{"from": "free Mo(NtBu)2(NMe2)2's C bonded to 3 H and N", "eV": {"r²SCAN": -0.82, "RPBE": -0.9, "PBEsol": -0.72}, "initial-state_part_in_r²SCAN_eV": 1.16, "final-state_part_in_r²SCAN_eV": -1.98}], "in_r²SCAN": {"bader_charge_without_and_with_the_hole_e": [0.29, -0.8], "species'_gain_of_bader_electrons_with_the_hole": 0.55, "range_of_the_like_atoms'_initial-state_shifts_from_this_one_eV": [0.0, 0.19], "correction_for_the_hole's_images_already_included_eV": -0.01}}, {"line": "C 1s", "atom": "C7", "which_is": "C in Mo(NtBu)2(NMe2)2, bonded to 3 C and N", "atoms_like_it_with_itself": 2, "bond_lengths_ang": {"C": [1.52, 1.53, 1.53], "N": [1.52]}, "height_over_the_clean_face's_outermost_heavy_atom_ang": 1.9, "binding_energy_eV": {"r²SCAN": 285.71, "RPBE": 285.72, "PBEsol": 285.8}, "shifts": [{"from": "free Mo(NtBu)2(NMe2)2's C bonded to N and 3 C", "eV": {"r²SCAN": -0.07, "RPBE": -0.18, "PBEsol": 0.0}, "initial-state_part_in_r²SCAN_eV": 1.74, "final-state_part_in_r²SCAN_eV": -1.81}], "in_r²SCAN": {"bader_charge_without_and_with_the_hole_e": [0.35, -0.69], "species'_gain_of_bader_electrons_with_the_hole": 0.65, "range_of_the_like_atoms'_initial-state_shifts_from_this_one_eV": [0.0, 0.25], "correction_for_the_hole's_images_already_included_eV": -0.02}}, {"line": "C 1s", "atom": "C8", "which_is": "C in Mo(NtBu)2(NMe2)2, bonded to 3 H and C", "atoms_like_it_with_itself": 2, "bond_lengths_ang": {"H": [1.09, 1.09, 1.09], "C": [1.53]}, "height_over_the_clean_face's_outermost_heavy_atom_ang": 2.8, "binding_energy_eV": {"r²SCAN": 284.47, "RPBE": 284.53, "PBEsol": 284.48}, "shifts": [{"from": "free Mo(NtBu)2(NMe2)2's C bonded to 3 H and C", "eV": {"r²SCAN": -0.2, "RPBE": -0.29, "PBEsol": -0.13}, "initial-state_part_in_r²SCAN_eV": 1.34, "final-state_part_in_r²SCAN_eV": -1.54}], "in_r²SCAN": {"bader_charge_without_and_with_the_hole_e": [0.01, -1.11], "species'_gain_of_bader_electrons_with_the_hole": 0.6, "correction_for_the_hole's_images_already_included_eV": -0.05}}, {"line": "C 1s", "atom": "C9", "which_is": "C in Mo(NtBu)2(NMe2)2, bonded to 3 H and C", "atoms_like_it_with_itself": 3, "bond_lengths_ang": {"H": [1.09, 1.09, 1.09], "C": [1.53]}, "height_over_the_clean_face's_outermost_heavy_atom_ang": 5.1, "doubt": "With a hole in every cell the work function is under 2 eV, so the species probably draws too many electrons. In one such test, putting the holes twice as far apart cut those by 30%, and the line by 0.11 eV. The hole draws much of an electron from the slab, although it lies over 4 Å above the surface. That state may be weak in a spectrum, whose main line would then lie higher.", "binding_energy_eV": {"r²SCAN": 285.28, "RPBE": 285.39, "PBEsol": 285.3}, "shifts": [{"from": "free Mo(NtBu)2(NMe2)2's C bonded to 3 H and C", "eV": {"r²SCAN": 0.61, "RPBE": 0.57, "PBEsol": 0.69}, "initial-state_part_in_r²SCAN_eV": 1.86, "final-state_part_in_r²SCAN_eV": -1.25}], "in_r²SCAN": {"bader_charge_without_and_with_the_hole_e": [-0.04, -1.09], "species'_gain_of_bader_electrons_with_the_hole": 0.65, "range_of_the_like_atoms'_initial-state_shifts_from_this_one_eV": [-0.14, 0.0], "correction_for_the_hole's_images_already_included_eV": -0.22}}, {"line": "Ru 3d5/2", "atom": "Ru10", "which_is": "surface Ru bonded to O and 9 Ru, and to N of the species", "atoms_like_it_with_itself": 2, "bond_lengths_ang": {"O": [2.03], "Ru": "2.52 to 2.88", "species N": [2.24]}, "height_over_the_clean_face's_outermost_heavy_atom_ang": -1.0, "binding_energy_eV": {"r²SCAN": 280.12, "RPBE": 280.12, "PBEsol": 280.13}, "shifts": [{"from": "the substrate's own line", "eV": {"r²SCAN": 0.13, "RPBE": 0.12, "PBEsol": 0.14}, "initial-state_part_in_r²SCAN_eV": 0.21, "final-state_part_in_r²SCAN_eV": -0.08}], "in_r²SCAN": {"bader_charge_without_and_with_the_hole_e": [0.36, 0.04], "correction_for_the_hole's_images_already_included_eV": 0.0}}, {"line": "O 1s", "atom": "O11", "which_is": "surface O bonded to 3 Ru, and to Mo of the species", "atoms_like_it_with_itself": 1, "bond_lengths_ang": {"Ru": [2.06, 2.16, 2.16], "species Mo": [2.04]}, "height_over_the_clean_face's_outermost_heavy_atom_ang": 0.2, "binding_energy_eV": {"r²SCAN": 530.53, "RPBE": 530.6, "PBEsol": 530.87}, "in_r²SCAN": {"bader_charge_without_and_with_the_hole_e": [-1.0, -0.72], "correction_for_the_hole's_images_already_included_eV": 0.0}}, {"line": "Ru 3d5/2", "atom": "Ru12", "which_is": "surface Ru bonded to O and 9 Ru, and to Mo of the species", "atoms_like_it_with_itself": 1, "bond_lengths_ang": {"O": [2.06], "Ru": "2.51 to 2.74", "species Mo": [2.64]}, "height_over_the_clean_face's_outermost_heavy_atom_ang": -1.3, "binding_energy_eV": {"r²SCAN": 279.76, "RPBE": 279.79, "PBEsol": 279.79}, "shifts": [{"from": "the substrate's own line", "eV": {"r²SCAN": -0.24, "RPBE": -0.21, "PBEsol": -0.21}, "initial-state_part_in_r²SCAN_eV": -0.26, "final-state_part_in_r²SCAN_eV": 0.02}], "in_r²SCAN": {"bader_charge_without_and_with_the_hole_e": [0.05, -0.26], "correction_for_the_hole's_images_already_included_eV": 0.0}}, {"line": "Ru 3d5/2", "atom": "Ru13", "which_is": "surface Ru bonded to 9 Ru, and to N of the species", "atoms_like_it_with_itself": 2, "bond_lengths_ang": {"Ru": "2.62 to 2.77", "species N": [2.23]}, "height_over_the_clean_face's_outermost_heavy_atom_ang": -1.1, "binding_energy_eV": {"r²SCAN": 279.68, "RPBE": 279.71, "PBEsol": 279.73}, "shifts": [{"from": "the substrate's own line", "eV": {"r²SCAN": -0.31, "RPBE": -0.29, "PBEsol": -0.26}, "initial-state_part_in_r²SCAN_eV": -0.26, "final-state_part_in_r²SCAN_eV": -0.05}], "in_r²SCAN": {"bader_charge_without_and_with_the_hole_e": [0.16, -0.14], "correction_for_the_hole's_images_already_included_eV": 0.0}}], "agreement_of_the_functionals": {"shifts_whose_sign_they_agree_on": 10, "shifts_whose_sign_they_disagree_on": 0, "other_shifts_within_0.1_eV_of_zero_in_one_or_more": 2, "their_mean_span": "0.16 eV, or 43% of the shifts' mean size"}, "clean_face's_top_atoms'_binding_energies_in_r²SCAN_eV": ["O bonded to 3 Ru, 0.0 Å deep: 530.12", "Ru bonded to O and 9 Ru, 1.1 Å deep: 280.10", "Ru bonded to 9 Ru, 1.2 Å deep: 279.49", "Ru bonded to 12 Ru, 3.2 Å deep: 280.20"], "structure": {"about": "In Å, with z along the outward normal. The atoms with lines are numbered, and the rest of the species and the slab's nearest atoms follow.", "cell_ang": [[14.271, 0.0, 0.0], [-7.136, 12.359, 0.0], [0.0, 0.0, 24.0]], "atoms": ["Mo1 0.00 0.00 0.00", "N2 -1.26 -1.45 -0.44", "C3 -2.88 -3.32 -0.02", "N4 1.98 -1.09 -0.22", "N5 0.17 0.20 1.73", "C6 2.06 -2.36 0.51", "C7 -1.98 -2.28 0.61", "C8 -0.98 -3.02 1.50", "C9 -0.77 0.99 3.83", "Ru10 -2.28 -0.71 -2.30", "O11 1.12 1.29 -1.12", "Ru12 0.19 0.23 -2.62", "Ru13 2.20 -1.49 -2.40", "C 1.13 -0.61 3.82", "C 0.51 0.58 3.09", "C 1.50 1.75 3.09", "H 2.07 -0.92 3.36", "H 0.45 -1.47 3.83", "H 1.34 -0.33 4.86", "H 1.07 2.63 2.60", "H 1.75 2.02 4.11", "H 2.42 1.49 2.57", "H -1.49 0.18 3.85", "H -1.24 1.86 3.37", "H -0.52 1.25 4.86", "C -2.86 -1.40 1.50", "H -2.27 -0.62 1.98", "H -3.67 -0.94 0.93", "H -3.30 -2.03 2.28", "H -0.41 -3.76 0.93", "H -0.30 -2.33 1.98", "H -1.54 -3.55 2.28", "H -3.70 -2.84 -0.59", "H -3.40 -3.93 0.72", "H -2.29 -4.06 -0.60", "C -2.64 1.70 0.51", "N -1.36 1.80 -0.22", "C -0.71 2.98 0.38", "H -3.23 0.87 0.16", "H -2.45 1.57 1.59", "H -3.21 2.63 0.38", "H 0.31 3.13 0.01", "H -0.66 2.85 1.47", "H -1.29 3.89 0.18", "C 3.05 -0.27 0.38", "H 3.06 0.76 0.00", "H 4.03 -0.72 0.19", "H 2.91 -0.23 1.46", "H 1.33 -3.07 0.16", "H 1.91 -2.20 1.59", "H 3.06 -2.80 0.38", "O -4.01 -0.39 -1.29", "O 0.19 -4.03 -1.29", "Ru -2.91 -3.36 -2.51", "Ru 0.69 2.92 -2.47", "Ru 2.79 1.09 -2.47", "Ru -1.79 1.97 -2.40", "Ru -0.37 -2.36 -2.30", "O -2.88 4.93 -1.30", "O 5.28 -2.15 -1.30", "Ru 0.68 -1.31 -4.55", "Ru -1.39 0.49 -4.55", "Ru 1.22 1.41 -4.62", "Ru -5.01 -1.62 -2.46", "Ru -0.89 -5.19 -2.46", "Ru 3.25 -0.37 -4.53", "Ru -1.83 -2.11 -4.48", "Ru 2.73 -3.03 -4.51", "Ru 4.75 -0.59 -2.44", "Ru -1.26 4.62 -2.44", "Ru 4.20 -3.39 -2.43", "Ru 1.80 -4.23 -2.44", "Ru -3.89 -0.38 -4.56", "Ru -4.45 1.17 -2.44", "Ru -5.48 -4.14 -2.45"]}, "run_times": ["the ground state of a slab in VASP, in PBEsol and then RPBE and then r²SCAN (166 atoms): 10,426 s on 32 vCPUs (AMD EPYC).", "a core hole of a slab in VASP, in PBEsol and then RPBE and then r²SCAN, 13 runs (166 atoms): 4,042 to 8,488 s each on 32 vCPUs (AMD EPYC, Intel Xeon)."]}